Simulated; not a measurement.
{"formula": "NbMnNi2", "space_group": "P4/mmm", "property": "plasma frequency and Fermi velocity", "method": {"name": "r²SCAN", "program": "The DFT code and BoltzTraP2 26.3.1", "known_error": "In our tests on 28 metals, its plasma frequencies missed the measured ones by 13% in the median and were mostly too high, most of all in the magnets Fe and FeSn, at 1.7 and 2.6 times the measured."}, "notes": ["BoltzTraP2 interpolated the bands from 360 irreducible k-points. The sums over the Fermi surface are at 300 K, without spin–orbit coupling. The plasma frequency is Drude's, unscreened. All electrons are taken to have one mean free path λ, which isn't calculated. Correlations that make electrons heavier are left out.", "These are the figures of the magnetic order that is given, and can change much with that order.", "The remaining notes are on the crystal's structure and ground state.", "r²SCAN can give a metal moments that are too large, or that the real one lacks, and can choose the wrong order."], "values": {"plasma_frequency_eV": 4.13, "rms_fermi_velocity_1e5_m_per_s": 4.46, "resistivity_times_mean_free_path_1e-16_ohm_m2": 14.5, "lowest_plasma_frequency_eV": 3.87, "highest_plasma_frequency_eV": 4.6, "resistivity_times_mean_free_path_along_best_axis_1e-16_ohm_m2": 12.0, "resistivity_times_mean_free_path_along_worst_axis_1e-16_ohm_m2": 16.2, "spin_polarisation_of_current_percent": -51}, "structure": {"cell": {"a": 3.669, "c": 3.756}, "sites": [["Nb", "1a", 0, 0, 0], ["Mn", "1c", 0.5, 0.5, 0], ["Ni", "2e", 0, 0.5, 0.5]], "relaxed_in": "r²SCAN", "starting_structure": "a calculated one from the Alexandria database"}, "ground_state": {"method": "r²SCAN", "program": "dft", "energy_above_hull_meV_per_atom": 101, "magnetic_order": "ferrimagnetic"}, "notes_on_the_results": {"notes": ["The plasma frequency is 3.87 eV in the ab plane and 4.60 along c, with a root mean square of 4.13.", "The resistivity times λ is 16.2 × 10⁻¹⁶ Ω m² in the ab plane and 12.0 along c, with a harmonic mean of 14.5.", "The mean plasma frequency is 2.04 eV for the majority spin and 3.59 eV for the minority spin, which add in squares. In these sums the two spins have 0.02 and 0.39 states per eV and atom, with root-mean-square velocities of 9.39 and 3.99 × 10⁵ m/s. With one relaxation time, the current's spin polarisation is 51%, in favour of the minority spin."]}, "run_times": {"this_property": ["r²SCAN single point with band energies (4 atoms, 3,888 k-points, bands at 144 k-points, spin-polarised): 22 s on 4 vCPUs (AMD EPYC).", "r²SCAN single point with band energies, 2 runs (4 atoms, 3,888 k-points, spin-polarised): 9 s (bands at 360 k-points) and 11 s (bands at 320 k-points) on 16 vCPUs (AMD EPYC).", "BoltzTraP2, band interpolation and Boltzmann transport, 2 runs (4 atoms): 16 s (11 bands, 144 irreducible k-points) and 16 s (12 bands, 360 irreducible k-points) on 4 vCPUs (AMD EPYC).", "Together these used 8.9 vCPU-minutes."]}}